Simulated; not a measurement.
{"property": "formation energy and charge levels of a defect in a 2D semiconductor or insulator", "host": "monolayer WSSe (Janus 2H)", "formula": "WSSe", "defect": "an adatom of Hf on the Se face", "symbol": "Hf_ad", "series": ["Adatoms on the Se face, in monolayer WSSe, with what is put in changing", "Monolayers with Hf as an adatom, with the host changing"], "method": "Plane-wave PAW DFT in our DFT code, on a free-standing monolayer that repeats only in its plane, with no symmetry and no vibrations. r²SCAN+rVV10 made 95 rough relaxations in a cell of 48 sites at one k-point, from different sites, remade bonds, random moves and net spins, and from the lowest neutral shapes among 120 relaxations in a learned potential. The search had no starts from the learned potential PET-MAD. In 3,051 other cases its starts gave a neutral form over 0.1 eV (4% of a typical gap) below the other first starts' in 1.0%, and such a form of another defect in 2.4%. That test covered only neutral states. r²SCAN+rVV10 relaxed the lowest few at each charge in the main cell of 108 sites at Γ, and HSE06, which has no dispersion here, relaxed the lowest few of those, and each charge's shape at the next. r²SCAN+rVV10 also tried HSE06's lowest. rev-vdW-DF2 relaxed only r²SCAN+rVV10's lowest, or failing that HSE06's. Each of these three functionals has its own lattice, which is held. Forces were brought under 0.025 eV/Å. The charges from −2 to +2 were tried. The screened hybrid is a single point on HSE06's structure. It is r²SCAN with a share of exact exchange that follows the sheet's calculated screening, from 7% at short range to 100% at long range. Spin–orbit coupling is only in the values that name it, which are single points with any moment along the normal. Each listed charge's lowest state in the main cell was tested by our DFT code's search for lower electronic states. A charged cell is corrected to a lone defect by our own form of the dielectric-slab correction (after Komsa and others, Phys. Rev. X 4, 031044), with r²SCAN+rVV10's static polarisabilities and the far atoms' potentials.", "lab_check_and_known_error": "This kind missed its lab check for levels, sites and ionisation energies, and passed it for the type of doping. The levels were measured by tunnelling in Mo and W dichalcogenides on substrates, while these sheets are free, and are themselves uncertain by 0.1 to 0.35 eV. With spin–orbit shifts added, HSE06's one-electron levels missed 21 measured depths by 0.30 eV on average (14% of the gap, against a mark of 10%), mostly by being shallower, and ordered 87% of clearly different pairs rightly. Its charge transition levels missed 12 by 0.29 eV (15%), the screened hybrid's by 0.27 (14%), and both ordered only 55% rightly. HSE06 had the measured type of doping in 24 of 26 cases, and the site, shape or spin in 10 of 14, some of them measured on thicker crystals, and two hosts' ionisation energies missed by 3% on average. Before doubtful measurements were set aside those were 25 of 29, 10 of 15 and, for three hosts, 6%. No formation energy was checked against a measurement. In r²SCAN+rVV10, and mostly in Mo and W dichalcogenides, a cell about twice as large moved formation energies and levels by 0.02 eV on average (under 1% of the mean energy or gap), though a shallow carrier's can move by 0.2. In that functional VASP repeated 49 formation energies to 0.02 eV on average (0.7% of their mean size), and 99 levels to under 0.01 eV (0.3% of the gap). In 59 cases from across this kind, a search with three times the starts found an HSE06 state that was over 0.1 eV lower (4% of a typical gap) at 10 of 195 charges, by up to 0.85 eV, though at none in a Mo or W dichalcogenide.", "definitions": "A defect counts as named while its guests stay near their sites and no other atom leaves its own by most of a bond. Other defects of the same atoms, such as swaps, weren't searched in full. Charge transition levels are thermodynamic, between the lowest shapes and spins found at each charge, and include the weakly screened energy of charging a sheet in vacuum. Of the band gaps, only the screened hybrid's and G₀W₀'s have that energy too, so a level just beyond another method's edge (a negative depth) can be inside a free sheet's gap. The screened hybrid's depths can be a few tenths of an eV too large, as its gap is mostly wider than G₀W₀'s and lacks spin–orbit coupling. A substrate or a dielectric would narrow the gap, and make donors and acceptors shallower. A carrier spreads over the cell if its mean weight on the outer half of the atoms is over 60% of that on all. A charge that is only such a carrier isn't counted, and a method that doesn't hold a charge has no value for its levels. A defect that is positive at mid-gap acts as a donor, and one that is negative as an acceptor, while a neutral one may still be a deep trap. There two charges are given where a level lies within 0.1 eV, and a neutral defect's spread carrier counts as given up. The screening length is 2π times the in-plane polarisability. One-electron levels are Kohn–Sham eigenvalues above that method's valence band, aligned by the far atoms with no charge correction. They're among the ten bands on either side of the last filled one, less those that spread over the cell. Without spin or spin–orbit coupling each holds two electrons. HSE06's solid reservoirs have r²SCAN+rVV10's cells, which are scaled to its own minimum unless they hold layers, chains or molecules. In a limit that is rich in one of the host's elements, the monolayer sets the other's, and no further compound is considered. A method in which the monolayer is unstable against its elements has no such limits. Heights count from the bent sheet, and nearest atoms are in Å from the defect's middle, with z along the normal. Moments are Hirshfeld's. A small v is a vacancy.", "notes": ["In HSE06 and r²SCAN+rVV10 neutral Hf_ad is metastable, since the same atoms are lower as another defect, which is described at the end. No barrier between them was calculated, and no other neutral value is of that form.", "Hf_ad(0) is counted, in r²SCAN+rVV10 and the runs that start from it, with a net spin of 4 μB.", "Hf_ad(-1) has another spin within 0.05 eV in HSE06, so its spin is undecided.", "In r²SCAN+rVV10 the level to the charge -2 lies well inside the conduction band, and isn't listed."], "host_values": {"vacuum": "Energies count from the mean of the two faces' vacuum levels. In HSE06 that of the S face, at positive z, lies 0.74 eV above the Se face's.", "lattice_constants_Å": {"HSE06": [3.222], "r²SCAN+rVV10": [3.234], "rev-vdW-DF2": [3.238]}, "bonds_in_HSE06_Å": {"W–S": [2.41], "W–Se": [2.52]}, "band_gap_eV": {"HSE06": 2.24, "screened hybrid": 2.76, "r²SCAN+rVV10": 1.85, "rev-vdW-DF2": 1.74, "r²SCAN+rVV10 with spin–orbit coupling": 1.58, "G₀W₀ from r²SCAN, on HSE06's structure": 2.54}, "valence_band_from_the_vacuum_eV": {"HSE06": -5.82, "screened hybrid": -6.12, "r²SCAN+rVV10": -5.67, "rev-vdW-DF2": -5.64, "r²SCAN+rVV10 with spin–orbit coupling": -5.43}, "static_screening_length_in_r²SCAN+rVV10_Å": 41.2, "formation_energy_eV_per_formula_unit": {"HSE06": -2.31, "r²SCAN+rVV10": -2.05, "rev-vdW-DF2": -1.95}}, "formation_energy_when_neutral_eV": {"caution": "Some of these results are doubtful; see the notes after them.", "from hcp Hf": {"HSE06": 5.04, "r²SCAN+rVV10": 5.0, "rev-vdW-DF2": 4.96}, "notes_on_the_results": {"caution": ["At the charge 0, r²SCAN+rVV10 has another shape or spin than HSE06, and rev-vdW-DF2 starts from that. At the charge 0 the same atoms were 2.8 eV lower as another defect, in HSE06, which isn't counted."]}}, "energy_released_as_the_free_neutral_atom_joins_the_sheet_eV": {"HSE06": 1.07, "r²SCAN+rVV10": 1.68, "rev-vdW-DF2": 1.52}, "charge_with_the_Fermi_level_at_mid_gap": {"HSE06": "+1", "screened hybrid": "+1", "r²SCAN+rVV10": "+1", "rev-vdW-DF2": "+1 or 0"}, "charges_stable_within_the_gap": {"HSE06": [1, 0], "screened hybrid": [1, 0, -1]}, "charge_transition_levels": [{"transition": "(+2/+1)", "from_the_vacuum_eV": {"HSE06": -6.3, "screened hybrid": -6.36, "r²SCAN+rVV10": -6.37, "rev-vdW-DF2": -6.35, "r²SCAN+rVV10 with spin–orbit coupling": -6.36}, "above_the_valence_band_eV": {"HSE06": -0.48, "screened hybrid": -0.25, "r²SCAN+rVV10": -0.71, "rev-vdW-DF2": -0.71, "r²SCAN+rVV10 with spin–orbit coupling": -0.93}, "below_the_conduction_band_eV": {"HSE06": 2.72, "screened hybrid": 3.01, "r²SCAN+rVV10": 2.56, "rev-vdW-DF2": 2.46, "r²SCAN+rVV10 with spin–orbit coupling": 2.51}}, {"transition": "(+1/0)", "caution": "Some of these results are doubtful; see the notes after them.", "from_the_vacuum_eV": {"HSE06": -4.57, "screened hybrid": -4.56, "r²SCAN+rVV10": -4.62, "rev-vdW-DF2": -4.79, "r²SCAN+rVV10 with spin–orbit coupling": -4.63}, "above_the_valence_band_eV": {"HSE06": 1.24, "screened hybrid": 1.55, "r²SCAN+rVV10": 1.05, "rev-vdW-DF2": 0.84, "r²SCAN+rVV10 with spin–orbit coupling": 0.8}, "below_the_conduction_band_eV": {"HSE06": 1.0, "screened hybrid": 1.21, "r²SCAN+rVV10": 0.8, "rev-vdW-DF2": 0.9, "r²SCAN+rVV10 with spin–orbit coupling": 0.78}, "notes_on_the_results": {"caution": ["At the charge 0, r²SCAN+rVV10 has another shape or spin than HSE06, and rev-vdW-DF2 starts from that. At the charge 0 the same atoms were 2.8 eV lower as another defect, in HSE06, which isn't counted."]}}, {"transition": "(0/-1)", "caution": "Some of these results are doubtful; see the notes after them.", "from_the_vacuum_eV": {"HSE06": -3.42, "screened hybrid": -3.58, "r²SCAN+rVV10": -3.68, "rev-vdW-DF2": -3.83, "r²SCAN+rVV10 with spin–orbit coupling": -3.69}, "above_the_valence_band_eV": {"HSE06": 2.4, "screened hybrid": 2.53, "r²SCAN+rVV10": 1.99, "rev-vdW-DF2": 1.81, "r²SCAN+rVV10 with spin–orbit coupling": 1.74}, "below_the_conduction_band_eV": {"HSE06": -0.16, "screened hybrid": 0.23, "r²SCAN+rVV10": -0.14, "rev-vdW-DF2": -0.07, "r²SCAN+rVV10 with spin–orbit coupling": -0.16}, "notes_on_the_results": {"caution": ["At the charge 0, r²SCAN+rVV10 has another shape or spin than HSE06, and rev-vdW-DF2 starts from that. At the charge 0 the same atoms were 2.8 eV lower as another defect, in HSE06, which isn't counted."]}}], "agreement_of_the_methods": "HSE06, r²SCAN+rVV10 and rev-vdW-DF2 agree on the sign of the formation energy from the elements, and span 0.08 eV, or 2% of the largest. HSE06, screened hybrid, r²SCAN+rVV10 and rev-vdW-DF2 agree on its charge at mid-gap, though a level lies close to there. From the vacuum, the 4 functionals' (+2/+1) levels span 0.07 eV, or 3% of HSE06's gap. From the vacuum, the 4 functionals' (+1/0) levels span 0.23 eV, or 10% of HSE06's gap. From the vacuum, the 4 functionals' (0/-1) levels span 0.41 eV, or 18% of HSE06's gap.", "states": [{"charge": 2, "method": "HSE06", "net_spin_μB": 2, "structure": "One Hf lies 1.67 Å beyond the sheet's outer plane of atoms, in line with a site of W along the normal, with 3 Se at 2.55 Å and 1 W at 3.33 Å.", "largest_moments_μB": ["Hf 1.50", "Se 0.06", "Se 0.06", "Se 0.06", "W 0.05"], "Bader_charges_e": ["Hf +1.42"], "one_electron_levels_in_the_gap_eV": {"HSE06": ["0.03 (×2): up, filled, 42% on W, 34% on Hf, 15% on Se, 9% on S", "0.94: up, empty, 50% on Hf, 23% on W, 21% on Se, 5% on S", "1.57 (×2): up, empty, 38% on Hf, 31% on W, 24% on Se, 7% on S", "1.86: up, empty, 64% on Hf, 18% on W, 14% on Se", "1.48: down, empty, 43% on Hf, 29% on W, 21% on Se, 7% on S", "1.79 (×2): down, empty, 37% on W, 29% on Se, 26% on Hf, 8% on S", "1.89 (×2): down, empty, 40% on W, 26% on Hf, 24% on Se, 10% on S", "2.08: down, empty, 73% on W, 10% on Hf, 9% on S, 9% on Se"], "r²SCAN+rVV10 with spin–orbit coupling": ["0.01: filled", "0.37: empty", "0.92 (×2): empty", "1.04 (×2): empty", "1.14: empty", "1.17: empty", "1.30: empty", "1.36: empty"]}, "charge_correction_eV": 3.58, "nearest_atoms": ["Hf 0.00 0.00 -3.31", "Se 1.68 -0.97 -1.64", "Se -1.68 -0.96 -1.65", "Se 0.00 1.94 -1.65", "W 0.00 0.00 0.02"]}, {"charge": 1, "method": "HSE06", "net_spin_μB": 3, "structure": "One Hf lies 1.83 Å beyond the sheet's outer plane of atoms, in line with a site of W along the normal, with 3 Se at 2.65 Å and 1 W at 3.48 Å.", "largest_moments_μB": ["Hf 2.09", "Se 0.10", "Se 0.10", "Se 0.10", "W 0.07", "W 0.07", "W 0.07"], "Bader_charges_e": ["Hf +1.01"], "one_electron_levels_in_the_gap_eV": {"HSE06": ["0.47 (×2): up, filled, 61% on Hf, 19% on W, 15% on Se, 5% on S", "0.58: up, filled, 58% on Hf, 19% on Se, 19% on W", "1.96 (×2): up, empty, 34% on W, 32% on Hf, 26% on Se, 8% on S", "2.13: up, empty, 63% on W, 18% on Hf, 11% on Se, 8% on S", "1.87: down, empty, 37% on W, 30% on Hf, 23% on Se, 10% on S", "2.16 (×2): down, empty, 44% on W, 30% on Se, 13% on Hf, 13% on S", "2.23 (×2): down, empty, 48% on W, 29% on Se, 14% on S, 8% on Hf"], "r²SCAN+rVV10 with spin–orbit coupling": ["0.18: filled", "0.25: filled", "0.31: filled", "1.24 (×2): empty", "1.37: empty", "1.42 (×2): empty", "1.46: empty", "1.57: empty"]}, "charge_correction_eV": 0.89, "nearest_atoms": ["Hf 0.00 0.00 -3.47", "Se 0.00 1.93 -1.66", "Se 1.67 -0.96 -1.66", "Se -1.67 -0.96 -1.66", "W 0.00 0.00 0.01"], "next_states_found": [{"higher_by_eV": {"HSE06": 0.21}, "net_spin_μB": 1, "structure": "One Hf lies 1.88 Å beyond the sheet's outer plane of atoms, in line with a site of W along the normal, with 3 Se at 2.66 and 2.70 (×2) Å and 1 W at 3.52 Å."}]}, {"charge": 0, "method": "HSE06", "net_spin_μB": 2, "structure": "One Hf lies 1.92 Å beyond the sheet's outer plane of atoms, in line with a site of W along the normal, with 3 Se at 2.68 Å and 1 W at 3.55 Å.", "largest_moments_μB": ["Hf 1.11", "Se 0.10", "Se 0.10", "Se 0.10", "W 0.08", "W 0.08", "W 0.08"], "Bader_charges_e": ["Hf +0.73"], "one_electron_levels_in_the_gap_eV": {"HSE06": ["1.04 (×2): up, filled, 56% on Hf, 20% on W, 19% on Se, 5% on S", "1.08: up, filled, 47% on Hf, 24% on W, 23% on Se, 6% on S", "1.29: down, filled, 64% on Hf, 18% on W, 13% on Se"], "r²SCAN+rVV10 with spin–orbit coupling": ["0.49: filled", "0.63: filled", "0.72: filled", "1.12: filled", "1.40: empty", "1.52: empty", "1.56: empty"]}, "nearest_atoms": ["Hf 0.00 0.00 -3.57", "Se -1.66 -0.96 -1.70", "Se 1.66 -0.96 -1.70", "Se 0.00 1.92 -1.70", "W 0.00 0.00 -0.02"], "next_states_found": [{"higher_by_eV": {"HSE06": 0.1}, "net_spin_μB": 4, "structure": "One Hf lies 1.74 Å beyond the sheet's outer plane of atoms, in line with a site of W along the normal, with 3 Se at 2.55 (×2) and 2.62 Å and 1 W at 3.39 Å."}]}, {"charge": -1, "method": "HSE06", "net_spin_μB": 5, "structure": "One Hf lies 1.69 Å beyond the sheet's outer plane of atoms, in line with a site of W along the normal, with 3 Se at 2.53 Å and 1 W at 3.36 Å.", "largest_moments_μB": ["Hf 2.24", "W 0.62", "Se 0.19", "Se 0.19", "Se 0.19", "W 0.17", "W 0.17"], "Bader_charges_e": ["Hf +0.84"], "one_electron_levels_in_the_gap_eV": {"HSE06": ["1.08: up, filled, 56% on Hf, 20% on W, 18% on Se, 5% on S", "1.26 (×2): up, filled, 43% on Hf, 28% on W, 22% on Se, 6% on S", "1.66 (×2): up, filled, 38% on W, 29% on Hf, 25% on Se, 8% on S"], "r²SCAN+rVV10 with spin–orbit coupling": ["0.65: filled", "0.91: filled", "0.98: filled", "1.26: filled", "1.29: filled"]}, "charge_correction_eV": 0.81, "nearest_atoms": ["Hf 0.00 0.00 -3.35", "Se 0.00 1.97 -1.75", "Se 1.70 -0.98 -1.75", "Se -1.70 -0.98 -1.75", "W 0.00 0.00 0.02"], "next_states_found": [{"higher_by_eV": {"HSE06": 0.02}, "net_spin_μB": 1, "structure": "One Hf lies 1.77 Å beyond the sheet's outer plane of atoms, in line with a site of W along the normal, with 3 Se at 2.53 (×2) and 2.59 Å and 1 W at 3.34 Å."}, {"higher_by_eV": {"HSE06": 0.03}, "net_spin_μB": 3, "structure": "One Hf lies 1.81 Å beyond the sheet's outer plane of atoms, in line with a site of W along the normal, with 3 Se at 2.57 (×2) and 2.66 Å and 1 W at 3.44 Å."}]}], "lowest_neutral_shapes_of_the_search": [{"method": "r²SCAN+rVV10, roughly, in the small cell", "above_the_lowest_eV": 0.0, "net_spin_μB": 4, "structure": "One Hf lies 1.74 Å beyond the sheet's outer plane of atoms, in line with a site of W along the normal, with 3 Se at 2.55 (×2) and 2.62 Å and 1 W at 3.40 Å."}, {"method": "r²SCAN+rVV10, roughly, in the small cell", "above_the_lowest_eV": 0.54, "net_spin_μB": 4, "structure": "One Hf lies 2.11 Å beyond the sheet's outer plane of atoms, in a hollow, with 3 Se at 2.75 and 2.79 (×2) Å."}], "the_same_neutral_atoms_as_another_defect": {"lower_by_eV": {"HSE06": 2.78, "r²SCAN+rVV10": 2.78}, "method": "HSE06", "net_spin_μB": 2, "structure": "One Se lies 2.78 Å beyond the sheet's outer plane of atoms, leaning from its nearest atom, with 1 Hf at 2.38 Å. One Hf lies 0.54 Å outwards and 0.43 Å sideways from a site of Se, with 5 Se at 2.38, 2.82 (×2) and 3.20 (×2) Å and 4 W at 2.87 (×2), 3.14 and 3.96 Å."}, "run_times": ["r²SCAN+rVV10 single point in our DFT code (48 atoms): 16 s on 4 vCPUs (AMD EPYC).", "r²SCAN+rVV10 rough relaxations of the search, up to eight in turn, in our DFT code, 19 runs (49 atoms): 172 to 12,043 s each on 4 vCPUs (AMD EPYC 9755).", "relaxations with a learned potential, and not DFT (49 atoms): 7 s on one shared H100.", "r²SCAN+rVV10 single point in our DFT code, 6 runs (108 to 109 atoms): 33 to 220 s each on 16 vCPUs (AMD EPYC, AMD EPYC 9755, Intel Xeon 6975P-C).", "r²SCAN+rVV10 relaxation in our DFT code, 14 runs (109 atoms): 226 to 952 s each on 16 vCPUs (AMD EPYC 9755, Intel Xeon 6975P-C, Intel Xeon Platinum 8488C).", "HSE06 single point in our DFT code (108 atoms): 14 s on one H200.", "HSE06 relaxation in our DFT code, 10 runs (109 atoms): 18 to 31 s each on one H100.", "r²SCAN+rVV10 search for a lower electronic state in our DFT code, 5 runs (109 atoms): 313 to 558 s each on 16 vCPUs (AMD EPYC 9755, Intel Xeon 6975P-C).", "HSE06 search for a lower electronic state in our DFT code, 5 runs (109 atoms): 38 to 46 s each on one H100.", "screened hybrid single point in our DFT code (108 atoms): 34 s on one H200.", "screened hybrid single point with a search for a lower electronic state in our DFT code, 4 runs (109 atoms): 91 to 118 s each on one H100.", "rev-vdW-DF2 single point in our DFT code (108 atoms): 26 s on 16 vCPUs (AMD EPYC).", "rev-vdW-DF2 relaxation with a search for a lower electronic state in our DFT code, 4 runs (109 atoms): 302 to 408 s each on 16 vCPUs (AMD EPYC 9755).", "r²SCAN+rVV10 spin–orbit single point in our DFT code (108 atoms): 15 s on one H200.", "r²SCAN+rVV10 spin–orbit single point with a search for a lower electronic state in our DFT code, 4 runs (109 atoms): 34 to 61 s each on one H100."]}